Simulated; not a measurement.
{"formula": "CaHfIr2", "space_group": "P4/mmm", "property": "relaxed structure and formation energy", "method": {"name": "r²SCAN", "program": "our DFT code", "known_error": "On alloys and other crystals with few anions or none in our tests, it missed measured formation enthalpies by 0.05 eV per atom and volumes by 1.5% on average. Its competing phases and elements may have used one too. Put on one zero, their energies agreed within 0.13 meV per atom in nine of ten, but about one magnetic run in fifty ended in another state."}, "notes": ["A learned potential took the relaxation's first steps, and DFT finished it. No distortion of lower symmetry was looked for, except any that an order of spins or orbitals brings, so the crystal may be unstable against one.", "The values with spin–orbit coupling rest on a further run, with no atom moved. All the others leave it out. In our tests on six compounds, our DFT code and VASP differed by 0.01 eV per atom on average in the coupling's effect on the formation energy.", "The hull is built from a list of measured and predicted phases of these elements, in the same method. Most of those were relaxed by a learned potential and then loosely by DFT, which in a few left the potential's cell as it was.", "In our tests the cohesive energies of 22 transition metals missed by 0.4 eV per atom on average, and a compound carries its elements' errors in proportion.", "The states at the Fermi level are averaged over about 0.1 eV.", "The formation energy is relative to fcc Ca, hcp Hf and fcc Ir."], "structure": {"cell": {"a": 3.218, "c": 7.161}, "sites": [["Ca", "1a", 0, 0, 0], ["Hf", "1b", 0, 0, 0.5], ["Ir", "2h", 0.5, 0.5, 0.2833]], "relaxed_in": "r²SCAN", "before_relaxation": {"source": "a calculated one from the Open Quantum Materials Database", "space_group": "P4/mmm", "cell": {"a": 3.232, "c": 7.201}, "sites": [["Ca", "1a", 0, 0, 0], ["Hf", "1b", 0, 0, 0.5], ["Ir", "2h", 0.5, 0.5, 0.2834]]}}, "values": {"formation_energy_eV_per_atom": -0.773, "energy_above_hull_meV_per_atom": 0, "cohesive_energy_eV_per_atom": 6.45, "band_gap_eV": 0.0, "states_at_fermi_level_per_eV_per_atom": 0.29, "unenhanced_sommerfeld_coefficient_mJ_per_K2_per_mol_of_atoms": 0.69, "density_g_per_cm3": 13.5, "volume_Å3_per_atom": 18.54, "magnetic_order": "none", "formation_energy_with_spin_orbit_eV_per_atom": -0.759, "band_gap_with_spin_orbit_eV": 0.0, "states_at_fermi_level_with_spin_orbit_per_eV_per_atom": 0.3, "dimensions_of_bonding": 3, "is_polar": false, "nearest_neighbours_Å": {"Hf–Ir": 2.75, "Ca–Ir": 3.05}, "neighbours": {"Ca": "8 Ir at 3.05 Å and 4 Ca at 3.22 Å", "Hf": "8 Ir at 2.75 Å and 4 Hf at 3.22 Å", "Ir": "4 Hf at 2.75 Å, 4 Ca at 3.05 Å and 5 Ir (1 at 3.10 and 4 at 3.22 Å)"}, "shortest_distances_of_other_pairs_Å": {"Ca–Hf": 3.58}, "lowest_mixture_of_other_formulas": [{"formula": "CaHf2Ir3", "space_group": "P4/mmm", "share_of_atoms": 0.5, "formation_energy_eV_per_atom": -0.87, "structure_is_from": "Alexandria"}, {"formula": "Ca2HfIr3", "space_group": "P6_3/mmc", "share_of_atoms": 0.5, "formation_energy_eV_per_atom": -0.676, "structure_is_by_analogy": true}], "energy_above_that_mixture_meV_per_atom": 0}, "notes_on_the_results": {"notes": ["An estimate puts this formula's other structure higher. It rests on a stored DFT result in our DFT code's r²SCAN+rVV10, shifted by a fit to the scale of our DFT code's r²SCAN. Only the shift depends on a structure that a learned potential relaxed. The nearest is in space group Fm-3m, and is estimated to lie about 145 meV per atom higher.", "The relaxed crystal is itself among the listed phases, one from OQMD.", "No lower state came from starting with parallel spins.", "Its electrons could fill whole bands, but these overlap the next by at least 1.09 eV."]}, "run_times": {"relaxation_and_ground_state": ["The learned potential PET-MAD, first guess at the structure, which DFT may not use (4 atoms): 11 s on 4 vCPUs (AMD EPYC).", "Our DFT code, r²SCAN single point, 4 runs (4 atoms): from 4 s (432 k-points, spin-polarised, light settings) to 12 s (128 k-points, spin-polarised) on 4 vCPUs, summing to 27 s.", "Our DFT code, r²SCAN relaxation (4 atoms, 486 k-points, 4 steps): 6 s on 4 vCPUs (AMD EPYC 9R45).", "Our DFT code, r²SCAN relaxation (4 atoms, 2,890 k-points, 4 steps): 10 s on 16 vCPUs (AMD EPYC).", "Our DFT code, r²SCAN single point with band energies (4 atoms, 576 k-points, bands at 270 k-points): 17 s on 4 vCPUs (Intel Xeon Platinum 8488C).", "Our DFT code, r²SCAN single point with density of states (4 atoms, 2,000 k-points): 12 s on 4 vCPUs (Intel Xeon 6975P-C).", "Our DFT code, r²SCAN+SOC single point with density of states (4 atoms, 2,000 k-points): 13 s on 16 vCPUs (AMD EPYC).", "Together these used 11 vCPU-minutes."]}}